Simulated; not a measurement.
{"formula": "CaNi2O4", "space_group": "I4_1/amd", "property": "effective masses", "method": {"name": "r²SCAN+U without spin–orbit coupling or phonons, as the bare bands' conductivity masses, averaged over each edge's carriers at 300 K", "program": "The DFT code and BoltzTraP2 26.3.1", "known_error": "We have no test on magnets, whose masses depend strongly on the functional and the U."}, "notes": ["A carrier's mass is the harmonic mean over directions.", "The distance to the next band is the least at one k-point, among the states within 0.1 eV of the edge.", "A density-of-states mass is that of one band with both spins which would hold as many carriers.", "The moments are held in their order, which a real crystal may have lost at 300 K. Another order, even of nearly the same energy, can halve or double a heavy mass.", "These masses can depend strongly on the U, and with the same U two codes differed by a quarter in one of our tests. Real carriers in such a crystal may hop as small polarons, which are left out.", "Coordinates of k are in the reciprocal axes of the conventional cell.", "The remaining notes are on the crystal's structure and ground state.", "In our tests on oxides, the gap in r²SCAN with a U missed measured ones by 0.5 eV on average, and was about as often too wide as too narrow.", "r²SCAN+U can choose the wrong magnetic order, or give one to a crystal that really has none.", "With a U, an order of the d orbitals can distort a crystal far more than it really does."], "caution": "Some of these results are doubtful; see the notes after them.", "values": {"electron_mass_mₑ": 1.1, "electron_masses_by_direction_mₑ": {"in the ab plane": 0.91, "along c": 2.4}, "electron_density_of_states_mass_mₑ": 1.9, "effective_density_of_conduction_states_at_300_K_per_cm3": 6.7e+19, "conduction_bottom_at": "zone-boundary point k = (0.5, 0.5, 0.5)", "distance_to_the_next_conduction_band_of_its_spin_eV": 0.0, "distance_to_the_conduction_bottom_of_the_other_spin_eV": 1.55, "hole_mass_mₑ": 1.4, "hole_masses_by_direction_mₑ": {"in the ab plane": 2.5, "along c": 0.74}, "hole_density_of_states_mass_mₑ": 0.99, "effective_density_of_valence_states_at_300_K_per_cm3": 2.5e+19, "valence_top_at": "Γ", "distance_to_the_next_valence_band_of_its_spin_eV": 0.22, "distance_to_the_valence_top_of_the_other_spin_eV": 0.69}, "structure": {"origin_choice": 2, "cell": {"a": 5.695, "c": 9.748}, "sites": [["Ca", "4a", 0, 0.75, 0.125], ["Ni", "8d", 0, 0, 0.5], ["O", "16h", 0, 0.0327, 0.2747]], "relaxed_in": "r²SCAN+U (U = 2.4 eV on Ni)", "starting_structure": "a calculated one from the Materials Project"}, "ground_state": {"method": "r²SCAN+U", "program": "dft", "energy_above_hull_meV_per_atom": 99, "magnetic_order": "ferromagnetic"}, "notes_on_the_results": {"notes": ["The gap of these bands, 0.48 eV, is well under HSE06's, 1.99, but HSE06 can overstate the gaps of such compounds, so either may be the nearer.", "The real crystal may be a metal, without these band edges.", "The remaining notes are on the crystal's structure and ground state.", "The crystal's relaxation moved far from the starting structure.", "The crystal's relaxation began in space group Fd-3m with 14 atoms in the primitive cell, and didn't keep that symmetry.", "Another structure of this formula, one from the Materials Project in space group Pnma, lies 90 meV per atom below the crystal.", "The gap depends on the magnetic order: on the k-points of the final runs in r²SCAN+U, an order with opposed spins at +3.0 meV per Ni has a gap about 0.4 eV wider than the given order's."]}, "run_times": {"this_property": ["r²SCAN+U single point with band energies, 6 runs (14 atoms, 256 k-points, spin-polarised): from 9 s (bands at 39 k-points) to 53 s (bands at 320 k-points) on 16 vCPUs, summing to 3.1 min.", "r²SCAN+U single point with band energies (14 atoms, 256 k-points, bands at 1 k-point, spin-polarised): 30 s on 4 vCPUs (Intel Xeon).", "BoltzTraP2, band interpolation and Boltzmann transport (14 atoms, 8 bands, 486 irreducible k-points): 24 s on 4 vCPUs (AMD EPYC).", "Together these used 53 vCPU-minutes."]}}